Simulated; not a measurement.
{"material": "amorphous Sb₃₂Te₅₅Se₁₃", "nominal_atomic_percent": {"Sb": 32.0, "Se": 13.0, "Te": 55.0}, "how_its_cells_were_made": "A learned potential (a NEP) cooled 6 melts of about 100 atoms (starting temperature 1200 K) at 0.7 to 2.1 K/ps, under 0.3 GPa, and another, PET-MAD, annealed them. VASP, in r²SCAN+rVV10 without spin, then relaxed each glass's atoms and volume at 0 K. The melts were cooled under a load, which was chosen to bring six trial glasses near their measured densities. So fast a quench leaves more disorder than a real glass has, and the composition may really crystallise or unmix.", "cells": 4, "density": {"method": "The volume that VASP's r²SCAN+rVV10 gave after the learned potential's quench.", "known_error": "It was about 4% under the measured density in 32 chalcogenide glasses and films.", "g_per_cm3": 5.72}, "thermal_conductivity": {"method": "Calculated by the harmonic theory of Allen and Feldman, in r²SCAN+rVV10 without spin, by our plane-wave PAW DFT code. That relaxed each cell's atoms again at its volume, to 0.003 eV/Å, and found its force constants by perturbation theory, at 300 eV and Γ. They were interpolated to 4×4×4 wavevectors. The long-ranged forces of the Born charges are left out in every cell, and the levels there are smeared by 0.05 eV. A mode's diffusivity sums its couplings to the others by the heat flux, and we gave that sum's delta function a Gaussian's standard deviation of 0.27 to 0.28 meV, which is four spacings of the lower half of the modes. The modes have Bose–Einstein statistics, and the structure is frozen at every temperature. Anharmonicity, the long free paths of sound waves, any electrons' heat and a film's interfaces are left out.", "known_error": "It usually reads low, and it failed its check on changes. For about 35 chalcogenide glasses and films at room temperature, it gave a median of about 0.75 of the measured value, and 0.6 to 1.15 for eight in ten. Most bulk selenides read about 0.7, as did Ge₂Sb₂Te₅, the best-measured film, while one laboratory's films and two Te-rich glasses mostly read high. It followed the changes among bulk Ge–Ga–Se glasses, but among like tellurides it did worse than assuming none. Other temperatures are unchecked, and many such glasses soften or crystallise below 600 K.", "numerical_tests": "In tests on about ten chalcogenide cells, another k-point moved the value at 300 K by up to 4%, and the recommended 500 eV by about 1% at most. Leaving out the Born charges' forces lowered it by 2 to 6%. VASP's force constants, with our own sum, gave 7% more in one cell. Twice the atoms moved GeSe₂'s by −1 ± 3%.", "at_300_k_w_per_m_k": 0.155, "its_standard_error_over_the_cells": 0.005, "by_cell_at_300_k_w_per_m_k": {"1": 0.149, "2": 0.145, "3": 0.164, "4": 0.161}, "thermal_diffusivity_at_300_k_mm2_per_s": 0.132, "by_temperature_w_per_m_k": {"100 K": 0.144, "150 K": 0.151, "200 K": 0.153, "250 K": 0.154, "300 K": 0.155, "400 K": 0.155, "500 K": 0.156, "600 K": 0.156}, "notes_on_the_results": {"cautions": ["Cell 3: Its response to a field was very uneven, or off by over 10% by the program's estimate, so it was run again without the field."]}}, "minimum_thermal_conductivity": {"method": "Cahill and Pohl's formula, for comparison, with the speeds of sound from Voigt's averages of VASP's r²SCAN+rVV10 elastic constants. For those a learned potential proposed how the ions follow a strain.", "known_error": "It reads high. For about 35 chalcogenides, the value at 300 K was a median 1.3 times the measured one, and 1.1 to 2.1 for eight in ten. Such cells' Young's moduli average about 14% under the measured ones, so the speeds are probably a little low.", "longitudinal_and_transverse_speeds_km_per_s": [2.25, 1.2], "at_300_k_w_per_m_k": 0.24, "at_high_temperature_w_per_m_k": 0.24}, "thermodynamics": {"method": "Our harmonic sums over the same r²SCAN+rVV10 modes of our DFT code, at constant volume.", "known_error": "They weren't checked against measurements. They leave out anharmonicity, expansion, the glass transition and the configurational entropy.", "heat_capacity_j_per_g_k": {"100 K": 0.175, "150 K": 0.192, "200 K": 0.199, "250 K": 0.203, "300 K": 0.204, "400 K": 0.206, "500 K": 0.207, "600 K": 0.208}, "vibrational_entropy_at_300_k_j_per_k_and_mole_of_atoms": 50.0, "zero_point_energy_mev_per_atom": 17.4}, "vibrations": {"method": "Our sums over the same harmonic r²SCAN+rVV10 modes and Allen–Feldman diffusivities of our DFT code, with the cells pooled. A participation ratio is 1 where all atoms share a mode's energy equally.", "known_error": "They weren't checked against measurements. In four cells of various glasses, VASP's wavenumbers agreed within about 5 cm⁻¹ (root mean square). So small a cell describes the lowest band poorly, and overstates a localised mode's participation ratio.", "columns": ["per cent of the modes", "their mean diffusivity in mm²/s", "per cent of the conductivity at 300 K", "their mean participation ratio at Γ"], "by_wavenumber_per_cm": {"0 to 20": [3.7, 0.459, 13.1, 0.44], "20 to 40": [13.0, 0.27, 27.1, 0.51], "40 to 60": [16.8, 0.181, 23.3, 0.49], "60 to 80": [15.2, 0.131, 15.3, 0.46], "80 to 100": [10.8, 0.085, 7.1, 0.31], "100 to 120": [7.2, 0.051, 2.8, 0.2], "120 to 140": [7.9, 0.061, 3.6, 0.23], "140 to 160": [11.4, 0.057, 4.8, 0.27], "160 to 180": [8.9, 0.038, 2.5, 0.2], "180 to 200": [2.9, 0.016, 0.3, 0.06], "200 to 220": [2.0, 0.005, 0.1, 0.04], "220 to 240": [0.1, 0.0, 0.0, 0.02]}}, "notes_on_the_results": {"remarks": ["1 of the 6 melts showed Bragg peaks at first, and ended amorphous only when cooled again, faster.", "2 of the 6 melts ended with crystallites or stacked layers, and are left out."]}, "run_times": ["r²SCAN+rVV10 relaxation, perturbation theory and Allen–Feldman sums in our DFT code, 4 runs (100 atoms): 1,831 to 3,839 s each on 16 vCPUs (AMD EPYC).", "r²SCAN+rVV10 relaxation, perturbation theory with a field and Allen–Feldman sums in our DFT code (100 atoms): 3,212 s on 16 vCPUs (AMD EPYC)."]}